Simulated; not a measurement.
{"formula": "C14H6CoKN2O8", "space_group": "I4_1/a", "property": "band gap", "method": {"name": "HSE06, without phonons or spin–orbit coupling, but for the values that name the coupling", "program": "dft", "known_error": "In our tests on eight compounds of Cr, Fe, Co or Ni without moments, HSE06's gap was always wider than the measured one, by 0.5 to 2.3 eV, about as much as it lay above plain r²SCAN's."}, "notes": ["If this gap lies between the filled and the empty d levels of Co, HSE06 may overstate it, since in pyrite it sets such levels over 1 eV farther apart than GW does (Zhang and Jiang, 2021, Front. Chem. 9, 747972).", "HSE06's band edges were sought on its k-mesh, at points where the ground state's bands lie at or near their edges, and where its own levels pointed to a narrower gap. So a place that symmetry doesn't fix is usually taken from those bands, and is only rough.", "Coordinates of k are in the reciprocal axes of the conventional cell."], "values": {"band_gap_eV": 4.56, "gap_type": "indirect, but nearly direct", "valence_top_at": "near k = (0.2, 0.4, 1)", "conduction_bottom_at": "zone-boundary point k = (0, 0, 1)", "least_direct_gap_eV": 4.57, "least_direct_gap_at": "near k = (0.2, 0.2, 0)", "band_gap_with_spin_orbit_eV": 4.55}, "structure": {"origin_choice": 2, "cell": {"a": 6.816, "c": 28.42}, "sites": [["K", "4a", 0, 0.25, 0.125], ["Co", "4b", 0, 0.25, 0.625], ["C", "8e", 0, 0.25, 0.4655], ["C", "16f", 0.0648, 0.0907, 0.7114], ["C", "16f", 0.0659, 0.0844, 0.7602], ["C", "16f", 0.1399, 0.4431, 0.3233], ["O", "16f", 0.041, 0.029, 0.9392], ["O", "16f", 0.1198, -0.0031, 0.633], ["N", "8e", 0, 0.25, 0.5606], ["H", "8e", 0, 0.25, 0.4273], ["H", "16f", 0.1208, 0.4546, 0.2222]], "relaxed_in": "r²SCAN+rVV10", "starting_structure": "a measured one from the Crystallography Open Database"}, "ground_state": {"method": "r²SCAN+rVV10", "program": "dft", "energy_above_hull_meV_per_atom": 175, "band_gap_eV": 2.69, "magnetic_order": "none"}, "notes_on_the_results": {"notes": ["The gap with spin–orbit coupling is HSE06's, less the 0.01 eV that the coupling takes from the gap in r²SCAN on this structure."]}, "run_times": {"this_property": ["HSE06 single point with band energies (64 atoms, 25 k-points, bands at 4 k-points): 48 s on 32 vCPUs (AMD EPYC).", "r²SCAN single point, 2 runs (64 atoms): 9 s (25 k-points) and 13 s (64 k-points) on 16 vCPUs (AMD EPYC).", "r²SCAN single point with band energies, 2 runs (64 atoms, 25 k-points): 10 s (bands at 3 k-points) and 18 s (bands at 20 k-points) on 16 vCPUs (AMD EPYC).", "r²SCAN+SOC single point with band energies (64 atoms, 25 k-points, with a search for the band edges over many further k-points): 32 s on 16 vCPUs (AMD EPYC).", "Together these used 47 vCPU-minutes.", "Of these, the runs added for a study of the band edges with spin–orbit coupling (methods run: r²SCAN, r²SCAN+SOC) used 22 vCPU-minutes.", "A calculation may also rest on runs that weren't added for it."]}}